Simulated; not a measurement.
{"formula": "MgCdSi2As4", "space_group": "I-4", "property": "Bader charges", "method": {"name": "r²SCAN, with Bader's analysis of the density", "program": "our DFT code", "known_error": "In our tests on over 100 crystals, our DFT code's and VASP's mean charges of an element differed by 0.01 e in the median, and by about 0.3 e at most, in perchlorates, where our DFT code's match a calculation with all the electrons."}, "notes": ["A Bader charge is not an oxidation state: in a salt it's usually smaller, and in an alloy it also counts how the atoms share the space.", "Our own script averages the atoms' charges, and gives any maximum of the density on a bond between two like atoms of a non-metal or metalloid to those atoms.", "The remaining notes are on the crystal's structure and ground state.", "The gap in r²SCAN is typically 20 to 30% too narrow, by our tests."], "structure": {"cell": {"a": 5.912, "c": 10.823}, "sites": [["Mg", "2a", 0, 0, 0], ["Cd", "2c", 0, 0.5, 0.25], ["Si", "2b", 0, 0, 0.5], ["Si", "2d", 0, 0.5, 0.75], ["As", "8g", 0.2114, 0.2535, 0.6229]], "relaxed_in": "r²SCAN", "starting_structure": "a calculated one from the Open Quantum Materials Database"}, "values": {"mean_charges_e": {"Mg": 1.6, "Cd": 0.57, "Si": 1.36, "As": -1.22}, "mean_basin_volumes_Å3": {"Mg": 7.2, "Cd": 22.7, "Si": 13.5, "As": 33.1}}, "ground_state": {"method": "r²SCAN", "program": "our DFT code", "energy_above_hull_meV_per_atom": 0, "magnetic_order": "none"}, "run_times": {"this_property": ["Our DFT code, r²SCAN single point with Bader charges (8 atoms, 200 k-points): 19 s on 4 vCPUs (AMD EPYC)."]}}